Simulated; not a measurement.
{"series": "The ions of Sc(NMe2)2X, in the gas", "what_changes": "the ligand X", "about": "These values are gathered from the members' own records, and the series may have further members that aren't given here. A pair of members is compared in the methods that have both. The methods disagree on it if two put it in opposite orders, each by more than any stated margin, and it's otherwise too close to tell if one is within that margin. Signs are counted likewise. A percentage is null where the mean size is within the margin. Agreement between methods doesn't show that they're right.", "quantities": [{"quantity": "the vertical ionisation energy, in eV", "methods_and_checks": ["Single points in PySCF, in a triple-zeta basis with diffuse functions (quadruple zeta for CCSD(T)), on ωB97X-D3(BJ) structures, with a shared spin–orbit shift and, unless the value is vertical, zero-point energy. A member may never have been made. The check that follows covers only the members that are marked as within it. On 24 measured vertical ionisation energies of transition metals' compounds (d⁰ and d¹⁰ halides and oxides, metallocenes and two carbonyls), ωB97M-V is off by a mean of 0.22 eV (2.3%), which passes the limit of 5% that was set beforehand, as do its trends."], "members": [{"member": "ScH(NMe2)2 (X = H)", "ωB97M-V": 8.0, "PBE0-D3(BJ)": 7.6, "r²SCAN-D4": 7.38, "B2GP-PLYP-D3(BJ)": 8.0, "CCSD(T)": 8.08}, {"member": "Sc(NMe2)3 (X = NMe2, dimethylamido)", "ωB97M-V": 7.58, "PBE0-D3(BJ)": 7.01, "r²SCAN-D4": 6.68, "B2GP-PLYP-D3(BJ)": 7.57}, {"member": "Sc(NMe2)2(OH) (X = OH, hydroxo)", "ωB97M-V": 7.73, "PBE0-D3(BJ)": 7.32, "r²SCAN-D4": 7.07, "B2GP-PLYP-D3(BJ)": 7.73, "CCSD(T)": 7.82}], "agreement": {"margin": 0.05, "all methods": {"on_each_member's_sign": {"agree": 3, "disagree": 0}, "on_each_pair's_order": {"agree": 3, "disagree": 0}}, "PBE0-D3(BJ) against ωB97M-V": {"on_each_member's_sign": {"agree": 3, "disagree": 0}, "on_each_pair's_order": {"agree": 3, "disagree": 0}, "mean_difference": -0.46, "mean_absolute_difference_as_percent_of_the_mean_size": 5.9, "mean_absolute_difference_in_changes_between_members_as_percent_of_their_mean_size": 40.5}, "r²SCAN-D4 against ωB97M-V": {"on_each_member's_sign": {"agree": 3, "disagree": 0}, "on_each_pair's_order": {"agree": 3, "disagree": 0}, "mean_difference": -0.727, "mean_absolute_difference_as_percent_of_the_mean_size": 9.4, "mean_absolute_difference_in_changes_between_members_as_percent_of_their_mean_size": 66.7}, "B2GP-PLYP-D3(BJ) against ωB97M-V": {"on_each_member's_sign": {"agree": 3, "disagree": 0}, "on_each_pair's_order": {"agree": 3, "disagree": 0}, "mean_difference": -0.00333, "mean_absolute_difference_as_percent_of_the_mean_size": 0.0, "mean_absolute_difference_in_changes_between_members_as_percent_of_their_mean_size": 2.4}, "CCSD(T) against ωB97M-V": {"on_each_member's_sign": {"agree": 2, "disagree": 0}, "on_each_pair's_order": {"agree": 1, "disagree": 0}, "mean_difference": 0.085, "mean_absolute_difference_as_percent_of_the_mean_size": 1.1, "mean_absolute_difference_in_changes_between_members_as_percent_of_their_mean_size": 3.7}}}, {"quantity": "the adiabatic ionisation energy, in eV", "methods_and_checks": ["Single points in PySCF, in a triple-zeta basis with diffuse functions (quadruple zeta for CCSD(T)), on ωB97X-D3(BJ) structures, with a shared spin–orbit shift and, unless the value is vertical, zero-point energy. A member may never have been made. Each ion has the lowest form that any start reached. Other isomers weren't searched for, and may lie lower. The check that follows covers only the members that are marked as within it. On 23 measured adiabatic ionisation energies of transition metals' compounds (small oxides, carbonyls, Cp compounds and three monofluorides), ωB97M-V is off by a mean of 0.22 eV (2.9%), which passes the limit of 5% that was set beforehand, as do its trends."], "members": [{"member": "ScH(NMe2)2 (X = H)", "ωB97M-V": 7.43, "PBE0-D3(BJ)": 7.3, "r²SCAN-D4": 7.23, "B2GP-PLYP-D3(BJ)": 7.45, "CCSD(T)": 7.57}, {"member": "Sc(NMe2)3 (X = NMe2, dimethylamido)", "ωB97M-V": 7.04, "PBE0-D3(BJ)": 6.88, "r²SCAN-D4": 6.74, "B2GP-PLYP-D3(BJ)": 7.04}, {"member": "Sc(NMe2)2(OH) (X = OH, hydroxo)", "ωB97M-V": 7.15, "PBE0-D3(BJ)": 7.03, "r²SCAN-D4": 6.93, "B2GP-PLYP-D3(BJ)": 7.17, "CCSD(T)": 7.27}], "agreement": {"margin": 0.05, "all methods": {"on_each_member's_sign": {"agree": 3, "disagree": 0}, "on_each_pair's_order": {"agree": 3, "disagree": 0}}, "PBE0-D3(BJ) against ωB97M-V": {"on_each_member's_sign": {"agree": 3, "disagree": 0}, "on_each_pair's_order": {"agree": 3, "disagree": 0}, "mean_difference": -0.137, "mean_absolute_difference_as_percent_of_the_mean_size": 1.9, "mean_absolute_difference_in_changes_between_members_as_percent_of_their_mean_size": 10.3}, "r²SCAN-D4 against ωB97M-V": {"on_each_member's_sign": {"agree": 3, "disagree": 0}, "on_each_pair's_order": {"agree": 3, "disagree": 0}, "mean_difference": -0.24, "mean_absolute_difference_as_percent_of_the_mean_size": 3.3, "mean_absolute_difference_in_changes_between_members_as_percent_of_their_mean_size": 25.6}, "B2GP-PLYP-D3(BJ) against ωB97M-V": {"on_each_member's_sign": {"agree": 3, "disagree": 0}, "on_each_pair's_order": {"agree": 3, "disagree": 0}, "mean_difference": 0.0133, "mean_absolute_difference_as_percent_of_the_mean_size": 0.2, "mean_absolute_difference_in_changes_between_members_as_percent_of_their_mean_size": 5.1}, "CCSD(T) against ωB97M-V": {"on_each_member's_sign": {"agree": 2, "disagree": 0}, "on_each_pair's_order": {"agree": 1, "disagree": 0}, "mean_difference": 0.13, "mean_absolute_difference_as_percent_of_the_mean_size": 1.8, "mean_absolute_difference_in_changes_between_members_as_percent_of_their_mean_size": 7.1}}}, {"quantity": "the adiabatic electron affinity, in eV", "methods_and_checks": ["Single points in PySCF, in a triple-zeta basis with diffuse functions (quadruple zeta for CCSD(T)), on ωB97X-D3(BJ) structures, with a shared spin–orbit shift and, unless the value is vertical, zero-point energy. A member may never have been made. Each ion has the lowest form that any start reached. Other isomers weren't searched for, and may lie lower. The check that follows covers only the members that are marked as within it. On 36 measured adiabatic electron affinities of transition metals' compounds (mostly oxides and carbonyls, with only two halides), ωB97M-V is off by a mean of 0.20 eV (9.8%), which passes the limit of 12% that was set beforehand, as do its trends."], "members": [{"member": "ScH(NMe2)2 (X = H)", "ωB97M-V": 0.22, "PBE0-D3(BJ)": 0.36, "r²SCAN-D4": 0.43, "B2GP-PLYP-D3(BJ)": 0.28, "CCSD(T)": 0.36}, {"member": "Sc(NMe2)3 (X = NMe2, dimethylamido)", "ωB97M-V": 0.18, "PBE0-D3(BJ)": 0.34, "r²SCAN-D4": 0.42, "B2GP-PLYP-D3(BJ)": 0.26}, {"member": "Sc(NMe2)2(OH) (X = OH, hydroxo)", "ωB97M-V": 0.13, "PBE0-D3(BJ)": 0.3, "r²SCAN-D4": 0.36, "B2GP-PLYP-D3(BJ)": 0.2, "CCSD(T)": 0.28}], "agreement": {"margin": 0.05, "all methods": {"on_each_member's_sign": {"agree": 3, "disagree": 0}, "on_each_pair's_order": {"agree": 1, "disagree": 0, "too_close_to_tell": 2}}, "PBE0-D3(BJ) against ωB97M-V": {"on_each_member's_sign": {"agree": 3, "disagree": 0}, "on_each_pair's_order": {"agree": 1, "disagree": 0, "too_close_to_tell": 2}, "mean_difference": 0.157, "mean_absolute_difference_as_percent_of_the_mean_size": 88.7, "mean_absolute_difference_in_changes_between_members_as_percent_of_their_mean_size": 33.3}, "r²SCAN-D4 against ωB97M-V": {"on_each_member's_sign": {"agree": 3, "disagree": 0}, "on_each_pair's_order": {"agree": 1, "disagree": 0, "too_close_to_tell": 2}, "mean_difference": 0.227, "mean_absolute_difference_as_percent_of_the_mean_size": 128.3, "mean_absolute_difference_in_changes_between_members_as_percent_of_their_mean_size": 33.3}, "B2GP-PLYP-D3(BJ) against ωB97M-V": {"on_each_member's_sign": {"agree": 3, "disagree": 0}, "on_each_pair's_order": {"agree": 1, "disagree": 0, "too_close_to_tell": 2}, "mean_difference": 0.07, "mean_absolute_difference_as_percent_of_the_mean_size": 39.6, "mean_absolute_difference_in_changes_between_members_as_percent_of_their_mean_size": 22.2}, "CCSD(T) against ωB97M-V": {"on_each_member's_sign": {"agree": 2, "disagree": 0}, "on_each_pair's_order": {"agree": 1, "disagree": 0}, "mean_difference": 0.145, "mean_absolute_difference_as_percent_of_the_mean_size": 82.9, "mean_absolute_difference_in_changes_between_members_as_percent_of_their_mean_size": 11.1}}}, {"quantity": "the peak of the total cross section for ionisation by electrons, in Å²", "methods_and_checks": ["The binary-encounter-Bethe (BEB) model, on PySCF's Hartree–Fock orbitals with its threshold moved to DFT's ionisation energy, or on G₀W₀'s levels from ωB97X-D3(BJ). Both have core potentials beyond Ne. On 1 measured peak cross section of a transition metal's compound, BEB on Hartree–Fock's levels is off by 0.30 Å² (2.0%), but that is too few to judge."], "members": [{"member": "ScH(NMe2)2 (X = H)", "BEB on Hartree–Fock's levels": 19.8, "BEB on G₀W₀'s levels": 22.3}, {"member": "Sc(NMe2)3 (X = NMe2, dimethylamido)", "BEB on Hartree–Fock's levels": 27.2, "BEB on G₀W₀'s levels": 31.1}, {"member": "Sc(NMe2)2(OH) (X = OH, hydroxo)", "BEB on Hartree–Fock's levels": 21.1, "BEB on G₀W₀'s levels": 24.1}], "agreement": {"BEB on G₀W₀'s levels against BEB on Hartree–Fock's levels": {"on_each_member's_sign": {"agree": 3, "disagree": 0}, "on_each_pair's_order": {"agree": 3, "disagree": 0}, "mean_difference": 3.13, "mean_absolute_difference_as_percent_of_the_mean_size": 13.8, "mean_absolute_difference_in_changes_between_members_as_percent_of_their_mean_size": 18.9}}}, {"quantity": "the mean static electronic polarisability, in Å³", "methods_and_checks": ["ωB97M-V without its VV10 term, in PySCF, with all electrons in x2c-TZVPPall and diffuse functions. The polarisability is the electronic part alone, from the dipole in small static fields. The check that follows covers only the members that are marked as within it. On 16 measured polarisabilities (of hydrides, halides, three metallocenes and OsO4), ωB97M-V is off by a mean of 0.31 Å³ (3.6%), which passes the limit of 6% that was set beforehand, as do its trends."], "members": [{"member": "ScH(NMe2)2 (X = H)", "ωB97M-V": 16.9}, {"member": "Sc(NMe2)3 (X = NMe2, dimethylamido)", "ωB97M-V": 21.8}, {"member": "Sc(NMe2)2(OH) (X = OH, hydroxo)", "ωB97M-V": 16.8}]}]}